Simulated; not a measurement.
{"formula": "Ga2GeO5", "space_group": "Pnnm", "property": "core-level shift in X-ray photoemission", "of": {"line": "O 1s", "reference": "IrO₂, in space group 136"}, "method": {"name": "r²SCAN without spin–orbit coupling, with a core electron taken out of one atom in a supercell of 64 atoms, and the valence electrons relaxed (ΔSCF). Our own script subtracts the reference crystal's result", "program": "VASP 6.6.1, with our DFT code and pydefect 0.10.1 for a charged supercell's images", "known_error": "In our tests on 16 lines of oxides with a gap, 11 shifts were 0.4 to 1.5 eV above the measured ones, by 1.1 on average, and the others, which were Ti's and those of the narrow-gap Bi₂O₂Se, were up to 0.8 below them."}, "notes": ["The hole leaves the supercell charged. The screening part includes a correction of +0.69 eV for its periodic images, with the electrons' permittivity of 3.3 that our DFT code gives in r²SCAN.", "Counted from the valence band's top, as the known error's measurements of such crystals are too, a shift tells as much of that top as of the atom's charge. Counted from the Fermi level, as most spectra are, the line would lie higher by up to that top's real distance from the conduction band. The top is r²SCAN's, whose error differs between kinds of state, so a small shift between two crystals with unlike tops may be the functional's.", "The sites of O are numbered as the structure lists them, and a value without a site is the mean over its atoms.", "A positive shift is a higher binding energy than the reference's. The initial-state part is from the level's depth in the ground state, and the screening part is positive where the hole is screened less well than in the reference. Satellites, vibrations and surfaces are left out.", "The level's depth is from the crystal's own cell, and the screening part from two runs of the supercell with the same settings, with the hole and without. There the hole's atom is a species of its own, and the others may have softer PAW files.", "The reference was calculated at its measured structure.", "The remaining notes are on the crystal's structure and ground state.", "The gap in r²SCAN is typically 20 to 30% too narrow, by our tests."], "values": {"binding_energy_from_the_valence_band_top_eV": 528.88, "binding_energy_shift_eV": -1.12, "initial_state_part_eV": -3.21, "screening_part_eV": 2.09, "binding_energy_from_the_valence_band_top_by_site_eV": {"O1": 528.18, "O2": 528.83, "O3": 529.19, "O4": 529.1}, "binding_energy_shift_by_site_eV": {"O1": -1.82, "O2": -1.17, "O3": -0.81, "O4": -0.9}, "initial_state_part_by_site_eV": {"O1": -3.78, "O2": -3.34, "O3": -2.89, "O4": -3.01}, "screening_part_by_site_eV": {"O1": 1.96, "O2": 2.17, "O3": 2.08, "O4": 2.11}, "counted_from": "the valence band's top", "reference_counted_from": "the Fermi level"}, "structure": {"cell": {"a": 8.12, "b": 8.286, "c": 5.842}, "sites": [["Ga", "4e", 0, 0, 0.2437], ["Ga", "4g", 0.1304, 0.3601, 0], ["Ge", "4g", 0.2464, 0.7511, 0], ["O", "4g", 0.0741, 0.1367, 0], ["O", "4g", 0.1003, 0.5983, 0], ["O", "4g", 0.4309, 0.638, 0], ["O", "8h", 0.2289, 0.8732, 0.2439]], "relaxed_in": "r²SCAN", "starting_structure": "a calculated one from the Materials Cloud three-dimensional crystals database, as copied in the data set Massive Atomic Diversity"}, "ground_state": {"method": "r²SCAN", "program": "our DFT code", "energy_above_hull_meV_per_atom": 14, "magnetic_order": "none"}, "run_times": {"this_property": ["Our DFT code, r²SCAN DFPT permittivity and Born charges with their ground state (32 atoms, 24 k-points, 96-point k-mesh for the field's response in a reduced basis): 7.3 min on 16 vCPUs (Intel Xeon).", "pydefect, image-charge correction: 1 s on 4 vCPUs (Intel Xeon).", "Its runs, timed or not, include those on its reference."]}}